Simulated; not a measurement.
{"formula": "BaSi6N8", "space_group": "Imm2", "property": "point defect", "of": {"defect": "O on N's site", "site": ["N", "4c", 0.2154, 0, 0.5445]}, "method": {"name": "HSE06 supercell at one k-point, with the atoms held where r²SCAN left them after a search in PBEsol, and corrected for its size", "program": "VASP 6.6.1, with our DFT code for the band gap and the permittivities, and pydefect 0.10.1 for the correction", "known_error": "Twenty donors' levels were 0.13 eV from measured ones on average, but the eight deeper than 0.1 eV were 0.3 off and the worst 1.2."}, "notes": ["Only the nearest neighbours are listed, so longer bonds may be left out.", "The remaining notes are on the crystal's structure and ground state.", "The gap in r²SCAN is typically 20 to 30% too narrow, by our tests."], "caution": "Some of these results are doubtful; see the notes after them.", "structure": {"cell": {"a": 7.938, "b": 9.356, "c": 4.841}, "sites": [["Ba", "2a", 0, 0, 0], ["Si", "4d", 0, 0.3715, 0.4835], ["Si", "8e", 0.2011, 0.3392, 0.9884], ["N", "4c", 0.2154, 0, 0.5445], ["N", "4d", 0, 0.3176, 0.1386], ["N", "8e", 0.1794, 0.2982, 0.6371]], "relaxed_in": "r²SCAN", "starting_structure": "a calculated one from the Materials Project"}, "values": {"host_band_gap_eV": 4.52, "stable_charges": null, "transition_levels": [{"charges": "+1/-1", "above_valence_band_eV": null, "below_conduction_band_eV": null}]}, "ground_state": {"method": "r²SCAN", "program": "our DFT code", "energy_above_hull_meV_per_atom": 0, "magnetic_order": "none"}, "notes_on_the_results": {"notes": ["Charges from +1 to −1 were calculated, in a supercell of 90 atoms whose images lie 9.7 Å apart. There, at one mean-value k-point, away from Γ, VASP relaxed ten defect structures with PBEsol, and then, with r²SCAN, the best at each charge that the defect held. A relaxation stops, often at its first step in the second functional, once it is predicted to gain under 4 meV more in the first or 8 meV in the second, and that gain is counted. One that runs out of steps may have up to 50 meV left. The size correction (after Kumagai and Oba) uses a static permittivity of 10.2 to 11.1 by axis. Of three sites it is on the one that is lowest at a charge of +1, by 1.27 and 1.27 eV in PBEsol. Its other charges were started only there, and on another site its levels may differ.", "VASP then ran HSE06 on two of the defect's structures and on the perfect cell, with the atoms held. Those are the states that were stable in r²SCAN or might become so, and the hybrid hasn't tested any other charge. The valence-band top is the perfect cell's highest level, moved by r²SCAN's step from its k-point to the true top, and the gap of 4.5 eV is HSE06's by our DFT code.", "The study in r²SCAN has these doubts. At a charge of −1, but for the move of the conduction-band bottom to HSE06's, electrons are bound hardly more deeply than in the perfect crystal, if at all, and may lie on the host. So that charge isn't counted. Whether a charge more negative than 0 is stable isn't known, since that turns on an energy that this method can't give. The hybrid ran only on its structures, so a level beside a charge of −1 isn't settled here either.", "As the Fermi level rises through the gap, the defect's charge seems to go from +1 to −1. (+1/−1) isn't settled: at a charge of 0, the search for a trapped electron found only one that has at most a quarter of its orbital on any one atom, and whose depth this method can't give. Whatever that state's energy, the charges +1 and −1 cross 4.17 eV above the valence-band top and 0.35 eV below the conduction-band bottom, so the donor level is at least that deep. The charge of −1 may not be stable at all, since the state at a charge of 0 may lie lower.", "Counting from the valence-band top, the study from r²SCAN's energies, in the same gap, has (+1/−1) unsettled at 4.19 eV. Not all of that study's levels are settled.", "At a charge of +1, it has 2 Si at 1.68 Å, where N had 2 Si at 1.67 Å. At a charge of −1, it has 2 Si at 1.71 Å, where N had 2 Si at 1.67 Å.", "HSE06 often makes so wide a gap too narrow, by a few tenths of an eV or, in the widest, by over 2 eV, so levels may lie further from one edge or both than is given, and one just inside the true gap may be missed."]}, "run_times": {"this_property": ["Our DFT code, r²SCAN single point (15 atoms, 45 k-points): 5 s on 4 vCPUs (AMD EPYC).", "Our DFT code, HSE06 single point with band energies (15 atoms, 32 k-points, bands at 2 k-points): 37 s on 16 vCPUs (AMD EPYC).", "Our DFT code, r²SCAN single point with band energies (15 atoms, 135 k-points, bands at 4 k-points): 9 s on 4 vCPUs (AMD EPYC).", "Our DFT code, r²SCAN DFPT Γ-point phonons, permittivity and Born charges with their ground state (15 atoms, 45 k-points, further k-points of its own for the field's response): 22 s on 16 vCPUs (AMD EPYC).", "pydefect, finite-size charge corrections, 16 runs: 2 to 5 s each on 4 vCPUs, summing to 58 s.", "Its runs, timed or not, include those on the perfect crystal, and the semilocal search for the defect's structures."]}}